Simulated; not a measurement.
{"formula": "LaCu2Al5", "space_group": "Immm", "property": "electric field gradients and quadrupole couplings", "method": {"name": "r²SCAN", "program": "dft", "known_error": "In our tests on 74 crystals, 83 quadrupole couplings of various elements lay typically 10% from the measured ones, and within 25% four times in five, though small ones can be far off."}, "notes": ["The gradients are for atoms at rest. Vzz is the tensor's principal value of largest size. A coupling is the size of eQVzz/h, for the isotope's tabulated quadrupole moment Q (Stone, IAEA, INDC(NDS)-0833, 2021). A site's number counts its element's sites in the structure's order."], "caution": "Some of these results are doubtful; see the notes after them.", "values": {"sites": {"La": {"Vzz_1e21_V_per_m2": 9.04, "asymmetry": 0.23, "isotope": "139La", "quadrupole_coupling_size_MHz": 45.0, "highest_NQR_line_MHz": 9.59}, "Cu": {"Vzz_1e21_V_per_m2": 0.94, "asymmetry": 0.68, "Vzz_axis": "along b", "isotope": "63Cu", "quadrupole_coupling_size_MHz": 5.02, "highest_NQR_line_MHz": 2.7}, "Al1": {"Vzz_1e21_V_per_m2": -2.62, "asymmetry": 0.23, "isotope": "27Al", "quadrupole_coupling_size_MHz": 9.3, "highest_NQR_line_MHz": 2.76}, "Al2": {"Vzz_1e21_V_per_m2": -1.89, "asymmetry": 0.43, "isotope": "27Al", "quadrupole_coupling_size_MHz": 6.68, "highest_NQR_line_MHz": 1.94}}}, "structure": {"cell": {"a": 4.039, "b": 7.147, "c": 9.715}, "sites": [["La", "2a", 0, 0, 0], ["Cu", "4j", 0.5, 0, 0.2558], ["Al", "2d", 0.5, 0, 0.5], ["Al", "8l", 0, 0.1871, 0.3469]], "relaxed_in": "r²SCAN", "starting_structure": "a calculated one, made by putting other elements into a structure from the Materials Project or the Crystallography Open Database and relaxing it with the learned potential PET-OMat"}, "ground_state": {"method": "r²SCAN", "program": "dft", "energy_above_hull_meV_per_atom": 0, "magnetic_order": "none"}, "notes_on_the_results": {"notes": ["By Löwdin's projections, Cu's d orbitals hold 9.68 electrons, and dxy + dx²−y² − (dxz + dyz)/2 − dz² is +0.01, with z along the axis of Vzz. These counts move charge from anions to cations, so they compare only between sites with like neighbours, and to about 0.03 electron. A positive imbalance makes Vzz more positive, but uneven p orbitals, which aren't counted, often outweigh it.", "At La, Al1 and Al2, a coarser mesh of k-points may change the gradient by up to a quarter, or by 0.04 × 10²¹ V/m² where it is small."]}, "run_times": {"this_property": ["r²SCAN single point with electric field gradients, 2 runs (8 atoms): 15 s (1,536 k-points) and 17 s (2,880 k-points) on 16 vCPUs (AMD EPYC).", "r²SCAN single point (8 atoms, 640 k-points): 23 s on 4 vCPUs (AMD EPYC).", "Together these used 10 vCPU-minutes."]}}